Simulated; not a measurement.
{"formula": "Sr2ZnSbO6", "space_group": "R-3", "property": "band gap", "method": {"name": "HSE06, without phonons or spin–orbit coupling", "program": "dft", "known_error": "In our tests HSE06 and r²SCAN disagreed on which magnets are half-metals, as on Co₂MnSi and Co₂FeSi, and we have no test of one spin's gap against measurement."}, "notes": ["HSE06 exaggerates a metal's splitting of the spins, and can make a half-metal of one that really has no such gap, or no moments.", "The calculation keeps the crystal's symmetry, so it could miss a gap that needs orbitals or charges to order, or atoms to pair.", "The remaining notes are on the crystal's structure and ground state.", "r²SCAN can give a metal moments that are too large, or that the real one lacks, and can choose the wrong order."], "caution": "The crystal's structure or ground state is in some doubt; see the notes after the results.", "values": {"band_gap_eV": 0.0, "gap_of_one_spin_eV": 4.49, "sizes_of_the_largest_moments_within_atomic_spheres_μB": {"O": 0.16}}, "structure": {"cell": {"a": 5.678, "c": 13.643}, "sites": [["Sr", "6c", 0, 0, 0.2491], ["Zn", "3a", 0, 0, 0], ["Sb", "3b", 0, 0, 0.5], ["O", "18f", 0.0068, 0.4557, 0.2485]], "relaxed_in": "r²SCAN", "starting_structure": "a calculated one from the Alexandria database"}, "ground_state": {"method": "r²SCAN", "program": "dft", "energy_above_hull_meV_per_atom": 66, "band_gap_eV": 0.0, "band_gap_with_spin_orbit_eV": 0.0, "magnetic_order": "ferromagnetic"}, "notes_on_the_results": {"notes": ["It is a half-metal in HSE06: the majority spin has a gap of 4.49 eV, with the Fermi level about 0.4 eV above the gap's lower edge.", "In r²SCAN it is a half-metal too.", "The remaining notes are on the crystal's structure and ground state.", "The crystal's relaxation began in space group P-1 with 10 atoms in the primitive cell, and ended within 0.03 Å of the higher symmetry of space group R-3.", "The crystal's carriers and moments are those of holes in its anions' p bands. A functional without exact exchange spreads such holes too far, and so can a hybrid on the same symmetric structure. A real crystal would probably trap them, on single anions or in bonds between two, and not be a magnetic metal."]}, "run_times": {"this_property": ["HSE06 single point with band energies (10 atoms, 5×5×5 k-mesh, bands at 13 k-points, spin-polarised): 66 s on 16 vCPUs (AMD EPYC)."]}}